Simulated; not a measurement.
{"series": "Guests as interstitials at the (011) twin boundary of NiSi (MnP type)", "what_changes": "the guest", "about": "These values are gathered from the members' own records, and the series may have further members that aren't given here. A pair of members is compared in the methods that have both. The methods disagree on it if two put it in opposite orders, each by more than any stated margin, and it's otherwise too close to tell if one is within that margin. Signs are counted likewise. A percentage is null where the mean size is within the margin. Agreement between methods doesn't show that they're right.", "quantities": [{"quantity": "segregation energy, in eV: the guest's lowest form at the boundary less its lowest in the bulk, so negative where it's bound", "methods_and_checks": ["r²SCAN relaxations, from a learned potential's search, with the other methods as single points on those structures, scaled to their own lattices. They're at 0 K, with one guest in a small periodic cell. A guest is kept to its named sort of site, in the bulk too, though it may prefer another. In our tests on 6 cases in conducting compounds, twice the area moved the lowest segregation energy by 0.03 eV on average (3% of the mean size, and at most 0.05 eV), and the change in the work of separation by 0.02 eV on average (2% of the mean size, and at most 0.03 eV). Harder searches on other potentials found a form over 0.05 eV lower, in the bulk or at the boundary, in 1 of 20 random cases, and on the faces in 1 of 20. The wider cells were of NiAl, RuAl and TiN, the searches were in those, ZrN and TaN, and neither had a silicide or an antisite. An added guest in a conducting compound has many forms. Too few measurements could be compared to pass or fail our segregation energies in conducting compounds. Against the only one, a loosely measured free energy in NiAl, r²SCAN bound the guest too strongly, by 438% of the measured size."], "members": [{"member": "H as an interstitial", "r²SCAN": -0.12, "PBEsol": -0.11, "RPBE": -0.11}, {"member": "B as an interstitial", "r²SCAN": -0.5, "PBEsol": -0.37, "RPBE": -0.45}, {"member": "C as an interstitial", "r²SCAN": -0.66, "PBEsol": -0.66, "RPBE": -0.59}, {"member": "N as an interstitial", "r²SCAN": -0.48, "PBEsol": -0.42, "RPBE": -0.42}, {"member": "O as an interstitial", "r²SCAN": -0.48, "PBEsol": -0.46, "RPBE": -0.43}, {"member": "F as an interstitial", "note": "In PBEsol and RPBE, at the boundary, there's no value. Another form or spin state lies over 0.05 eV below r²SCAN's lowest there, in those methods.", "r²SCAN": -0.55}], "agreement": {"margin": 0.05, "all methods": {"on_each_member's_sign": {"agree": 5, "disagree": 0}, "on_each_pair's_order": {"agree": 7, "disagree": 0, "too_close_to_tell": 3}}, "PBEsol against r²SCAN": {"on_each_member's_sign": {"agree": 5, "disagree": 0}, "on_each_pair's_order": {"agree": 7, "disagree": 0, "too_close_to_tell": 3}, "mean_difference": 0.044, "mean_absolute_difference_as_percent_of_the_mean_size": 9.8, "mean_absolute_difference_in_changes_between_members_as_percent_of_their_mean_size": 28.2}, "RPBE against r²SCAN": {"on_each_member's_sign": {"agree": 5, "disagree": 0}, "on_each_pair's_order": {"agree": 7, "disagree": 0, "too_close_to_tell": 3}, "mean_difference": 0.048, "mean_absolute_difference_as_percent_of_the_mean_size": 10.7, "mean_absolute_difference_in_changes_between_members_as_percent_of_their_mean_size": 11.8}}}, {"quantity": "change in the ideal work of separation, in eV for each guest, when the boundary is parted into two free faces, with the guest in its lowest form on or just under either face", "methods_and_checks": ["r²SCAN relaxations, from a learned potential's search, with the other methods as single points on those structures, scaled to their own lattices. They're at 0 K, with one guest in a small periodic cell. A guest is kept to its named sort of site, in the bulk too, though it may prefer another. In our tests on 6 cases in conducting compounds, twice the area moved the lowest segregation energy by 0.03 eV on average (3% of the mean size, and at most 0.05 eV), and the change in the work of separation by 0.02 eV on average (2% of the mean size, and at most 0.03 eV). Harder searches on other potentials found a form over 0.05 eV lower, in the bulk or at the boundary, in 1 of 20 random cases, and on the faces in 1 of 20. The wider cells were of NiAl, RuAl and TiN, the searches were in those, ZrN and TaN, and neither had a silicide or an antisite. An added guest in a conducting compound has many forms. Too few measurements could be compared to pass or fail our changes to cohesion in conducting compounds. r²SCAN had the right sign for 0 of 2 guests that mechanical tests find to strengthen NiAl's boundaries, or for 2 of 2 with the guest left where the cut finds it. No other compound was checked."], "members": [{"member": "H as an interstitial", "r²SCAN": -1.7, "PBEsol": -1.42, "RPBE": -1.58}, {"member": "B as an interstitial", "r²SCAN": -1.19, "PBEsol": -1.18, "RPBE": -1.0}, {"member": "C as an interstitial", "r²SCAN": -1.18, "PBEsol": -1.05, "RPBE": -1.08}, {"member": "N as an interstitial", "r²SCAN": -1.45, "PBEsol": -1.56, "RPBE": -1.48}, {"member": "O as an interstitial", "r²SCAN": -2.4, "PBEsol": -2.34, "RPBE": -2.41}, {"member": "F as an interstitial", "note": "In PBEsol and RPBE, at the boundary, there's no value. Another form or spin state lies over 0.05 eV below r²SCAN's lowest there, in those methods.", "r²SCAN": -4.79}], "agreement": {"margin": 0.05, "all methods": {"on_each_member's_sign": {"agree": 5, "disagree": 0}, "on_each_pair's_order": {"agree": 8, "disagree": 2}}, "PBEsol against r²SCAN": {"on_each_member's_sign": {"agree": 5, "disagree": 0}, "on_each_pair's_order": {"agree": 8, "disagree": 1, "too_close_to_tell": 1}, "mean_difference": 0.074, "mean_absolute_difference_as_percent_of_the_mean_size": 7.4, "mean_absolute_difference_in_changes_between_members_as_percent_of_their_mean_size": 30.5}, "RPBE against r²SCAN": {"on_each_member's_sign": {"agree": 5, "disagree": 0}, "on_each_pair's_order": {"agree": 9, "disagree": 0, "too_close_to_tell": 1}, "mean_difference": 0.074, "mean_absolute_difference_as_percent_of_the_mean_size": 5.7, "mean_absolute_difference_in_changes_between_members_as_percent_of_their_mean_size": 19.3}}}]}